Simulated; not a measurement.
{"formula": "CsPb2Br5", "space_group": "I4/mcm", "property": "an insulator's quasiparticle gap, as photoemission measures it", "method": {"name": "G₀W₀, starting from the crystal as relaxed in r²SCAN+rVV10", "program": "dft", "settings": {"start": "PBE"}, "as_run": ["G₀W₀ from PBE, by the DFT code, on the structure that r²SCAN+rVV10 relaxed in the DFT code, with the screening's full dependence on frequency and without spin–orbit coupling or phonons."], "by_quantity": ["band gap, least direct gap: G₀W₀ from PBE"], "in_general": "One step of many-body perturbation theory corrects a starting functional's band edges for screened exchange and correlation. Excitons, phonons and spin–orbit coupling, which usually lower absorption edges, are left out. Started from r²SCAN it averaged 0.1 eV above 24 simple solids' measured gaps, and started from HSE06 0.3, scattering by 0.2. From r²SCAN, shallow filled d levels left gaps too narrow, by 1.4 eV in CuCl and 0.5 in ZnO, probably partly because our basis is incomplete. The DFT code calculates the quasiparticle levels. Our own scripts extrapolate them in plane waves and k-points, interpolate the corrections onto the crystal's denser bands, and for heavy atoms may estimate spin–orbit coupling from its effect in r²SCAN.", "caveats": ["One step of GW depends on its start. From PBE it usually leaves gaps too narrow, most with shallow filled d levels, or where it more than doubles PBE's gap."]}, "notes": ["G₀W₀ from PBE, by the DFT code, on the structure that r²SCAN+rVV10 relaxed in the DFT code, with the screening's full dependence on frequency and without spin–orbit coupling or phonons."], "values": {"band_gap_by_G₀W₀_from_PBE_in_eV": 4.61, "least_direct_gap_by_G₀W₀_from_PBE_in_eV": 4.84, "excess_of_the_least_direct_gap_over_the_band_gap_by_G₀W₀_from_PBE_in_eV": 0.23}, "structure": {"cell": {"a": 8.452, "c": 14.983}, "sites": [["Cs", "4a", 0, 0, 0.25], ["Pb", "8h", 0.1653, 0.6653, 0], ["Br", "4c", 0, 0, 0], ["Br", "16l", 0.1527, 0.6527, 0.3691]], "relaxed_in": "r²SCAN+rVV10", "starting_structure": "a calculated one from the Materials Project"}, "notes_on_the_results": {"notes": ["Band gap by G₀W₀: 4.61 eV, indirect, from a point near k = (0.53, 0, 0.02) to the zone-boundary point k = (0, 0, 1). The least direct gap is 4.84 eV, at a point near k = (0.13, 0.13, 1). Here k is in the reciprocal axes of the conventional cell.", "In PBE, G₀W₀'s two edge states lie 3.02 eV apart. With bare exact exchange in place of PBE's exchange and correlation they would lie 9.7 eV apart, so screening takes back 5.0 eV. The quasiparticles' weights Z are 0.76 at the top and 0.81 at the bottom.", "Convergence: 16 k-points, with the screening and the empty bands cut off at 100 eV, give an unconverged 4.29 eV. Extrapolating the mesh, from 4 and 16 points, changes that by −0.01 eV. Extrapolating the basis, by runs with harder PAW files and cutoffs of up to 260 eV on a coarser mesh, and by a remainder that is fitted to higher cutoffs in small cells, changes it by +0.33 eV. The numerical error is about ±0.07 eV, mostly from the basis.", "Spin–orbit coupling narrows r²SCAN's gap by 0.60 eV."], "on_the_method": {"caveats": ["The numerical error is about ±0.07 eV, mostly from the basis."], "uncertainty_of_the_calculation": {"band gap": "0.07 eV"}}}, "run_times": {"this_calculation": ["G₀W₀@PBE quasiparticle energies with their ground state, 3 runs (16 atoms): from 66 s (1 k-point, 1,287 bands, 100 eV screening cutoff) to 5.8 min (1 k-point, 1,446 bands, 105 eV screening cutoff) on 4 vCPUs (AMD EPYC), summing to 12 min.", "G₀W₀@PBE quasiparticle energies with their ground state, 2 runs (16 atoms): 4.7 min (1 k-point, 2,714 bands, 165 eV screening cutoff) and 5.5 min (16 k-points, 1,287 bands, 100 eV screening cutoff) on 16 vCPUs (AMD EPYC).", "G₀W₀@PBE quasiparticle energies with their ground state (16 atoms, 1 k-point, 5,233 bands, 260 eV screening cutoff): 9.7 min on 60 vCPUs (AMD EPYC).", "r²SCAN+rVV10 single point with band energies (16 atoms, 16 k-points, bands at 2 k-points): 7 s on 4 vCPUs (AMD EPYC).", "r²SCAN single point, 2 runs (16 atoms): 6 s (16 k-points) and 13 s (75 k-points) on 4 vCPUs (AMD EPYC).", "r²SCAN single point with band energies, 4 runs (16 atoms, 16 k-points): from 6 s (bands at 38 k-points) to 30 s (bands at 35 k-points) on 16 vCPUs, summing to 61 s.", "r²SCAN single point with band energies (16 atoms, 16 k-points, bands at 4 k-points): 6 s on 4 vCPUs (AMD EPYC).", "r²SCAN+SOC single point with band energies (16 atoms, 16 k-points, with a search for the band edges over many further k-points): 52 s on 16 vCPUs (Intel Xeon).", "Together these used 14 vCPU-hours."]}}